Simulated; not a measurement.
{"material": "amorphous Hf₅₅Al₂₃Zr₂₂ oxynitride with 10% N", "family": "amorphous high-κ oxides", "design": {"base": "Hf", "second": "Al", "second_percent": 23, "third": "Zr", "third_percent": 22, "fourth": null, "fourth_percent": 0, "nitrogen": 10}, "nominal_atomic_percent": {"Al": 8.23, "Hf": 19.68, "N": 6.42, "O": 57.8, "Zr": 7.87}, "method": "One cell of this glass, which learned potentials quenched from the melt and DFT then relaxed. One cell's values scatter about the glass's. Springs kept the hot anions from pairing. So fast a quench leaves more disorder than a real glass has, and the composition may really crystallise or unmix. VASP then calculated the cells in r²SCAN+rVV10 at one k-point, without spin. A cell counts as relaxed if no force is over 0.15 eV/Å. A learned potential proposes how the ions follow a strain or a field, and directions in which it slides are pinned. That can leave one cell's modulus a fifth too high. The moduli are Voigt's averages, an upper bound. Neighbours are counted within 1.32 times the cation's usual distance to its three nearest anions, and their means are over the cations. The mean bond length averages each kind of bond's median. The formation energy is from the elements' crystals and molecules, whose runs had their own cutoff and k-meshes, with no correction. The electrons' responses are plain r²SCAN's. The spectrum is of independent electrons on a finer mesh, with the empty bands raised by HSE06's shift. Tauc's line is fitted where α is 30,000 to 200,000 per cm, and no gap is given where it ends well below the cells' lowest transitions. The index is at 633 nm, from ε∞ in a finite field, with that spectrum's dispersion.", "check_against_measurements": {"summary": "Against measurements on dense films and bulk glasses of oxides and oxynitrides, this method's mean error, and its root-mean-square error in a change, were: density 1% low and 5% (45 cases); Young's modulus 18% low and 21% (29 cases); index 1% high and 3% (34 cases); dielectric constant κ 3% low and 37% (76 cases); Tauc gap 13% low and 23% (31 cases, and 1 with no value). Over amorphous materials of all sorts, they were 1% high and 2% for 50 bond lengths, and 1% high and 13% for 53 coordination numbers. No formation energy or thermal conductivity was compared.", "properties": {"density": {"bar": "met", "least_change_taken_as_resolved": "12%"}, "Young's modulus": {"bar": "missed, with an error in a change of 21% (23% among films), against a bar of 11% and 64% for predicting no change", "least_change_taken_as_resolved": "26%"}, "refractive index": {"bar": "missed, with an error in a change of 4.1% among films, against a bar of 3.5% and 19% for predicting no change", "least_change_taken_as_resolved": "7%"}, "dielectric constant κ": {"bar": "missed, with an error in a change of 37% (45% among films), against a bar of 15% and 90% for predicting no change", "least_change_taken_as_resolved": "57%"}, "Tauc gap": {"bar": "missed, with an error in a change of 23%, against a bar of 9% and 39% for predicting no change", "least_change_taken_as_resolved": "26%"}, "mean bond length": {"bar": "missed, with an error in a change of 2.7% among films, against a bar of 2% and 22% for predicting no change", "least_change_taken_as_resolved": "4%"}, "mean coordination number": {"bar": "missed, with an error in a change of 13% (15% among films), against a bar of 10% and 69% for predicting no change", "least_change_taken_as_resolved": "17%"}}}, "atoms_in_the_cell": {"Al": 8, "Hf": 19, "N": 6, "O": 57, "Zr": 8}, "density_g_per_cm3": 7.517, "youngs_modulus_gpa": 156.462, "mean_coordination": 5.886, "mean_bond_length_angstrom": 2.064, "formation_energy_ev_per_atom": -3.386, "static_dielectric_constant": 19.762, "refractive_index": 2.115, "tauc_gap_ev": 4.367, "bulk_modulus_gpa": 133.179, "shear_modulus_gpa": 59.984, "electronic_dielectric_constant": 4.322, "hse06_gap_between_levels_at_gamma_ev": 4.501, "failures": [], "structure_from_the_learned_potential": {"cubic_cell_side_angstrom": 10.578, "positions_angstrom": {"Al": [[0.548, 4.31, 10.465], [0.554, 4.57, 3.156], [8.278, 5.415, 10.07], [0.523, 1.338, 0.088], [4.401, 0.434, 0.598], [7.939, 4.874, 4.542], [6.924, 0.786, 7.571], [4.03, 8.147, 1.231]], "Hf": [[5.534, 8.082, 3.771], [10.278, 7.115, 4.793], [9.653, 2.341, 6.479], [8.362, 2.55, 9.433], [4.189, 6.376, 8.193], [10.475, 5.308, 7.492], [7.628, 7.444, 6.806], [8.08, 10.096, 4.566], [9.424, 8.228, 9.506], [3.334, 0.003, 3.606], [4.411, 9.829, 6.545], [8.28, 3.603, 1.838], [1.972, 8.937, 9.246], [6.193, 9.115, 9.622], [6.179, 2.221, 4.665], [7.897, 7.262, 1.869], [5.306, 3.363, 10.075], [2.758, 3.716, 5.466], [6.362, 4.086, 7.179]], "N": [[7.727, 3.371, 5.694], [1.119, 8.556, 4.615], [4.349, 4.268, 1.023], [9.339, 3.989, 0.125], [5.606, 10.247, 8.076], [9.738, 0.694, 5.138]], "O": [[7.993, 8.95, 0.36], [5.631, 7.28, 9.282], [0.489, 8.611, 0.123], [9.191, 1.991, 2.459], [3.842, 8.901, 4.71], [8.846, 6.469, 8.419], [0.595, 1.222, 7.368], [8.789, 5.971, 5.808], [6.704, 3.792, 3.312], [9.355, 1.004, 10.534], [3.795, 7.885, 6.885], [5.045, 3.473, 5.814], [4.03, 1.757, 9.983], [4.584, 4.39, 8.522], [1.139, 1.914, 1.587], [7.29, 8.911, 2.983], [7.049, 4.435, 9.273], [7.846, 8.829, 8.309], [3.099, 5.431, 6.39], [9.354, 4.63, 3.39], [4.546, 9.385, 2.432], [1.663, 10.223, 2.421], [4.295, 6.468, 3.967], [7.253, 5.384, 1.218], [6.443, 8.687, 5.556], [9.706, 7.331, 2.822], [1.128, 2.764, 9.717], [2.51, 7.567, 1.806], [0.574, 3.797, 6.243], [7.035, 6.34, 3.726], [0.809, 6.755, 6.486], [5.495, 7.201, 1.712], [9.106, 8.628, 5.696], [7.011, 0.717, 5.83], [9.559, 10.076, 2.658], [4.575, 0.793, 5.026], [2.868, 7.18, 9.385], [8.615, 1.149, 7.91], [1.791, 0.603, 4.817], [2.654, 10.178, 7.543], [6.443, 2.308, 8.367], [1.681, 0.245, 9.956], [9.114, 6.756, 0.289], [1.384, 3.117, 3.778], [3.046, 2.428, 6.87], [7.068, 2.474, 0.574], [3.972, 9.363, 10.47], [1.242, 4.586, 1.507], [6.169, 6.075, 6.9], [0.805, 5.419, 9.168], [0.269, 8.919, 8.11], [7.03, 0.872, 3.282], [6.135, 0.065, 0.487], [1.274, 5.853, 4.093], [9.234, 3.687, 8.003], [3.83, 3.834, 3.593], [3.869, 1.317, 2.084]], "Zr": [[2.838, 3.162, 1.957], [0.558, 10.057, 6.16], [0.301, 1.051, 3.302], [5.281, 5.178, 2.596], [0.828, 8.454, 2.18], [7.969, 0.332, 1.513], [2.317, 1.61, 8.429], [2.683, 7.119, 5.203]]}}, "structure_relaxed_by_dft": {"cubic_cell_side_angstrom": 10.561, "positions_angstrom": {"Al": [[0.55, 4.31, 10.443], [0.552, 4.57, 3.148], [8.254, 5.419, 10.061], [0.531, 1.333, 0.082], [4.393, 0.422, 0.614], [7.921, 4.87, 4.54], [6.935, 0.771, 7.564], [4.012, 8.111, 1.2]], "Hf": [[5.505, 8.069, 3.76], [10.229, 7.102, 4.786], [9.654, 2.331, 6.479], [8.357, 2.551, 9.419], [4.184, 6.355, 8.168], [10.446, 5.305, 7.472], [7.595, 7.448, 6.813], [8.08, 10.094, 4.548], [9.42, 8.228, 9.492], [3.324, 10.556, 3.595], [4.465, 9.792, 6.51], [8.258, 3.607, 1.845], [1.994, 8.918, 9.217], [6.19, 9.105, 9.619], [6.16, 2.218, 4.65], [7.878, 7.263, 1.864], [5.31, 3.347, 10.057], [2.76, 3.704, 5.457], [6.359, 4.075, 7.169]], "N": [[7.709, 3.358, 5.683], [1.086, 8.557, 4.603], [4.337, 4.256, 1.016], [9.322, 3.994, 0.124], [5.599, 10.237, 8.079], [9.736, 0.685, 5.139]], "O": [[7.987, 8.946, 0.365], [5.653, 7.266, 9.242], [0.508, 8.582, 0.113], [9.189, 2.006, 2.455], [3.806, 8.877, 4.681], [8.823, 6.472, 8.401], [0.608, 1.233, 7.369], [8.764, 5.952, 5.816], [6.692, 3.793, 3.308], [9.352, 0.997, 10.521], [3.763, 7.876, 6.88], [5.032, 3.457, 5.815], [4.028, 1.745, 9.977], [4.575, 4.374, 8.515], [1.146, 1.905, 1.581], [7.261, 8.904, 2.985], [7.039, 4.43, 9.257], [7.848, 8.844, 8.293], [3.096, 5.417, 6.383], [9.339, 4.644, 3.385], [4.524, 9.366, 2.397], [1.652, 10.207, 2.412], [4.289, 6.446, 3.973], [7.234, 5.383, 1.21], [6.342, 8.677, 5.585], [9.684, 7.328, 2.812], [1.137, 2.761, 9.702], [2.506, 7.545, 1.829], [0.574, 3.796, 6.222], [7.024, 6.338, 3.723], [0.809, 6.742, 6.46], [5.484, 7.188, 1.701], [9.012, 8.585, 5.664], [7.009, 0.717, 5.824], [9.522, 10.071, 2.682], [4.583, 0.771, 5.007], [2.906, 7.162, 9.415], [8.618, 1.143, 7.912], [1.804, 0.627, 4.806], [2.669, 10.158, 7.534], [6.446, 2.298, 8.354], [1.681, 0.23, 9.943], [9.095, 6.755, 0.287], [1.38, 3.116, 3.768], [3.038, 2.411, 6.854], [7.065, 2.467, 0.579], [3.966, 9.348, 10.439], [1.24, 4.579, 1.503], [6.141, 6.061, 6.885], [0.798, 5.425, 9.148], [0.281, 8.895, 8.081], [7.026, 0.893, 3.27], [6.124, 0.072, 0.491], [1.262, 5.854, 4.081], [9.218, 3.689, 7.983], [3.84, 3.806, 3.591], [3.869, 1.311, 2.086]], "Zr": [[2.833, 3.15, 1.951], [0.603, 10.055, 6.173], [0.305, 1.053, 3.299], [5.262, 5.169, 2.596], [0.822, 8.434, 2.176], [7.95, 0.347, 1.505], [2.356, 1.593, 8.431], [2.654, 7.113, 5.199]]}}, "run_times": ["melt and quench on the learned potential PET-MAD-S 1.6 (with VASP's single points, to correct its pressure), 6 runs (98 to 103 atoms): 5,162 to 12,408 s each on 4 vCPUs (AMD EPYC).", "r²SCAN+rVV10 relaxation in VASP, 6 runs (98 to 103 atoms): 376 to 1,146 s each on 16 vCPUs (AMD EPYC).", "r²SCAN response to a field in VASP, 4 runs (98 to 103 atoms): 857 to 1,720 s each on 16 vCPUs (AMD EPYC, Intel Xeon).", "r²SCAN+rVV10 force constants in VASP, 4 runs (98 to 103 atoms): 556 to 847 s each on 16 vCPUs (AMD EPYC, Intel Xeon).", "r²SCAN+rVV10 elastic constants in VASP, 6 runs (98 to 103 atoms): 822 to 1,437 s each on 16 vCPUs (AMD EPYC, Intel Xeon).", "HSE06 levels in VASP, 4 runs (98 to 103 atoms): 154 to 280 s each on 16 vCPUs (AMD EPYC, Intel Xeon).", "r²SCAN optical spectrum in VASP, 4 runs (98 to 103 atoms): 554 to 908 s each on 16 vCPUs (AMD EPYC, Intel Xeon)."]}